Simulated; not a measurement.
{"formula": "LaNi2B2C", "space_group": "I4/mmm", "property": "surface energy and work function", "of": {"face": "(1 1 2)", "termination": "B, with LaNi2C at 0.71 Å beneath it as cut"}, "method": {"name": "r²SCAN on a slab", "program": "dft", "known_error": "In our r²SCAN tests, work functions were 0.2 eV too low on average and up to 0.7 (37 faces of 16 crystals), and five elements' mean surface energies within 21% of measurement; compounds' are untested."}, "notes": ["The slab has no spin, so any moment that Ni would take up at the face is left out.", "The surface stress is rough: in our test on one face of a metal, it went from 0.8 to 1.9 N/m with the mesh and the thickness.", "The cut breaks 13.4 La–Ni (3.09 Å), 13.4 Ni–B (2.12 Å), 6.7 La–C (2.67 Å), 6.7 La–La (3.78 Å) and 6.7 Ni–Ni (2.67 Å) bonds per nm², besides 20.2 La–B (3.06 to 3.40 Å) contacts, for the two new faces together.", "The slab is bare and stoichiometric. A learned potential (PET-OMat) chose its cut and starting positions, from which r²SCAN relaxed it. A reconstruction may have been missed, and no other thickness was tried."], "values": {"surface_energy_J_per_m2": 1.31, "work_function_eV": 3.43, "tensile_surface_stress_averaged_over_directions_N_per_m": 1.2, "outer_atoms_move_out_from_slab_middle_A": {"B": -0.28}}, "structure": {"cell": {"a": 3.779, "c": 9.775}, "sites": [["La", "2a", 0, 0, 0], ["Ni", "4d", 0, 0.5, 0.25], ["B", "4e", 0, 0, 0.3475], ["C", "2b", 0, 0, 0.5]], "relaxed_in": "r²SCAN", "starting_structure": "a calculated one from the Materials Project", "slab": {"atoms": 30, "thickness_A": 11.7, "surface_cell": {"a": 5.34, "b": 5.57, "gamma": 90.0}}}, "ground_state": {"method": "r²SCAN", "program": "dft", "energy_above_hull_meV_per_atom": 3, "magnetic_order": "none"}, "run_times": {"this_property": ["The learned potential PET-OMat, first guess at the structure, which DFT may not use (6 atoms): 10 s on 4 vCPUs (AMD EPYC).", "The learned potential PET-OMat, screening and relaxations of candidate slabs, 3 runs (at most 112 atoms): from 41 s (1 face) to 4.8 min (12 faces) on 16 vCPUs (AMD EPYC), summing to 6.4 min.", "r²SCAN relaxation in a fixed cell, 3 runs (cell with vacuum, 5 steps): from 22 s (18 atoms, 100 k-points) to 61 s (48 atoms, 35 k-points) on 16 vCPUs (AMD EPYC), summing to 1.9 min.", "r²SCAN single point, 4 runs: from 15 s (18 atoms, 225 k-points, cell with vacuum) to 80 s (48 atoms, 80 k-points, cell with vacuum) on 16 vCPUs (AMD EPYC), summing to 2.8 min.", "r²SCAN single point, 2 runs (6 atoms): 40 s (3,150 k-points) and 72 s (3,080 k-points) on 4 vCPUs (AMD EPYC).", "Together these used 3.1 vCPU-hours.", "These runs were for 3 cuts of its faces together."]}}